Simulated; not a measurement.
{"formula": "CdO2", "space_group": "Pa-3", "property": "Seebeck coefficient against doping and temperature", "of": {"carriers": "electrons"}, "method": {"name": "Boltzmann equation at a constant relaxation time, on HSE06's bands with spin–orbit coupling, as our own script fitted them to its levels and r²SCAN's", "program": "The DFT code and BoltzTraP2 26.3.1", "known_error": "In our only tests with gaps over 1 eV in r²SCAN, on three oxides and TiCoSb, whose gaps reach 2.2 eV, it fell short of all 14 measured coefficients, typically by a third."}, "notes": ["BoltzTraP2 interpolated the bands from 82 k-points that symmetry leaves distinct, and misses further points near the edges by about 2 meV.", "Each mass is that of one parabolic band with as many electrons and the same conductivity or Seebeck coefficient.", "While one sign of carrier conducts, the coefficient depends on how the relaxation time changes with energy, and not on its length. The second set of values has scattering in proportion to the density of states, which in doped crystals missed measurements by more, nearly always falling short, and sometimes had the wrong sign.", "Doping only moves the Fermi level in the static crystal's bands, which is crude at 10²¹ per cm³. Phonon drag and polarons are left out, and whether the crystal can be so doped or so heated isn't calculated.", "The remaining notes are on the crystal's structure and ground state.", "The gap of an oxide of Zn, Cd, In or tetravalent Sn in r²SCAN is often half the real one."], "caution": "Some of these results are doubtful; see the notes after them.", "values": {"net_doping_per_cm3": [1e+18, 1e+19, 1e+20, 1e+21], "seebeck_coefficient_microvolt_per_K": {"300 K": [-724, -526, -326, -119], "600 K": [-766, -568, -368, -162], "900 K": [-791, -593, -394, -190]}, "seebeck_coefficient_with_scattering_by_density_of_states_microvolt_per_K": {"300 K": [-765, -567, -366, -148], "600 K": [-792, -593, -393, -179], "900 K": [-808, -609, -410, -200]}, "conductivity_over_relaxation_time_1e18_per_ohm_m_s": {"300 K": [0.011, 0.11, 1.1, 12], "600 K": [0.012, 0.12, 1.3, 14], "900 K": [0.014, 0.14, 1.4, 15]}, "fermi_level_above_the_conduction_band_bottom_eV": {"300 K": [-0.17, -0.11, -0.05, 0.04], "600 K": [-0.36, -0.24, -0.12, 0.03], "900 K": [-0.56, -0.38, -0.2, 0.01]}, "conductivity_mass_in_electron_masses": {"300 K": [2.6, 2.6, 2.6, 2.4], "600 K": [2.3, 2.3, 2.2, 2.1], "900 K": [2.0, 2.0, 2.0, 1.9]}, "seebeck_mass_in_electron_masses": {"300 K": [6.0, 6.0, 5.8, 4.5], "600 K": [4.1, 4.1, 4.1, 3.4], "900 K": [3.3, 3.3, 3.3, 2.9]}, "highest_power_factor_over_relaxation_time_1e10_W_per_m_K2_s": {"300 K": 19, "600 K": 36, "900 K": 54}, "doping_at_that_power_factor_per_cm3": {"300 K": 6e+20, "600 K": 9e+20, "900 K": 1e+21}, "seebeck_coefficient_at_that_power_factor_microvolt_per_K": {"300 K": -173, "600 K": -170, "900 K": -190}, "gap_of_these_bands_eV": 3.15}, "structure": {"cell": {"a": 5.314}, "sites": [["Cd", "4a", 0, 0, 0], ["O", "8c", 0.4193, 0.4193, 0.4193]], "relaxed_in": "r²SCAN", "starting_structure": "a calculated one from the Materials Project"}, "ground_state": {"method": "r²SCAN", "program": "dft", "energy_above_hull_meV_per_atom": 177, "magnetic_order": "none"}, "notes_on_the_results": {"notes": ["The bands are r²SCAN's, corrected by a fit to HSE06's own levels at 36 k-points. Near the edges the fit misses a point that is left out of it by about 1 meV, on average.", "The bands have a gap of 3.15 eV, against a gap of 1.90 eV in r²SCAN with spin–orbit coupling.", "Within 0.3 eV of their bottom, the conduction bands have minima at a point near k = (0.12, 0.11, 0.11) (one valley). Here k is in the reciprocal axes of the conventional cell. Valleys with a barrier of under 15 meV between them count as one.", "The highest power factor is sought among the dopings of 10¹⁷ to 10²¹ per cm³ that give the coefficient the carriers' own sign, and leave the Fermi level within 0.5 eV of the gap. At 900 K it is still rising at one of those limits."]}, "run_times": {"this_property": ["r²SCAN+SOC single point with band energies, 3 runs (12 atoms, 54 k-points): from 7 s (bands at 22 k-points) to 13 s (bands at 65 k-points) on 16 vCPUs (Intel Xeon), summing to 31 s.", "r²SCAN+SOC single point with band energies (12 atoms, 54 k-points, bands at 6 k-points): 15 s on 4 vCPUs (Intel Xeon).", "Gaussian-process model of a hybrid's correction to the bands, 3 runs: 1 s each on 4 vCPUs (AMD EPYC), summing to 3 s.", "HSE06+SOC single point with band energies, 2 runs (12 atoms, 32 k-points, light settings): 2.1 min (bands at 12 k-points) and 2.5 min (bands at 18 k-points) on 16 vCPUs (Intel Xeon).", "BoltzTraP2, band interpolation and Boltzmann transport (12 atoms, 7 bands, 82 irreducible k-points): 6 s on 4 vCPUs (AMD EPYC).", "BoltzTraP2, band interpolation and search for valleys (12 atoms, 7 bands, 82 irreducible k-points): 2 s on 4 vCPUs (AMD EPYC).", "Together these used 84 vCPU-minutes."]}}